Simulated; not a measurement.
{"formula": "MnPa2S5", "space_group": "Pbam", "property": "band gap", "method": {"name": "HSE06, without phonons or spin–orbit coupling", "program": "dft", "known_error": "We have no test on such magnets, and in our tests on four magnetic dioxides of actinides HSE06 missed the measured gap by 0.3 eV on average."}, "notes": ["HSE06's band edges were sought on its k-mesh, at points where the ground state's bands lie at or near their edges, and where its own levels pointed to a narrower gap. So a place that symmetry doesn't fix is usually taken from those bands, and is only rough.", "HSE06 can hold up moments and open a false gap in a compound that is really a metal, as many with one d electron or a mixed valence are.", "HSE06 with spin–orbit coupling isn't set up here for magnets.", "Spin–orbit coupling, which is left out, splits a partly filled f shell, and may change this gap markedly.", "Coordinates of k are in the reciprocal axes of the conventional cell.", "The remaining notes are on the crystal's structure and ground state.", "Few compounds of Pa have been made, so a missing competing phase is likelier than usual.", "A partly filled 5f shell has several states in r²SCAN, and a calculation can end in one that is up to 0.1 eV per atom above the lowest, with another gap and another ranking of the magnetic orders.", "r²SCAN puts the filled 5f levels of protactinium too high and the empty ones too low, which can close a gap.", "r²SCAN can give a metal moments that are too large, or that the real one lacks, and can choose the wrong order."], "caution": "Some of these results are doubtful; see the notes after them.", "values": {"band_gap_eV": 0.48, "gap_type": "indirect", "valence_top_at": "near k = (0.26, 0.19, 0)", "conduction_bottom_at": "zone-boundary point k = (0, 0.5, 0)", "least_direct_gap_eV": 0.51, "least_direct_gap_at": "near k = (0.16, 0.39, 0)", "band_gap_with_spin_orbit_eV": null}, "structure": {"cell": {"a": 7.558, "b": 11.447, "c": 3.755}, "sites": [["Mn", "2a", 0, 0, 0], ["Pa", "4h", 0.0119, 0.3189, 0.5], ["S", "2c", 0, 0.5, 0], ["S", "4g", 0.1892, 0.8095, 0], ["S", "4h", 0.1625, 0.0974, 0.5]], "relaxed_in": "r²SCAN", "starting_structure": "a calculated one from the Alexandria database"}, "ground_state": {"method": "r²SCAN", "program": "dft", "energy_above_hull_meV_per_atom": 55, "band_gap_eV": 0.0, "band_gap_with_spin_orbit_eV": 0.0, "magnetic_order": "antiferromagnetic"}, "notes_on_the_results": {"notes": ["At their nearest, the two edges' k-points lie 0.28 Å⁻¹ apart.", "HSE06's state is the lower of two that were found with the d or f orbitals filled differently, by 1 meV per atom.", "The remaining notes are on the crystal's structure and ground state.", "The ground state's moments on protactinium are the spins alone, without the orbital moments that spin–orbit coupling brings. The real moments on protactinium, and their order, may be quite different, or they may vanish.", "The ground state's bands, in r²SCAN, touch or overlap only slightly, and that functional can close a real gap.", "Spin–orbit coupling takes the ground state's density of states at the Fermi level from 0.09 to 0.17 per eV per atom."]}, "run_times": {"this_property": ["HSE06 single point with band energies (16 atoms, 48 k-points, bands at 6 k-points, spin-polarised): 18 min on 16 vCPUs (Intel Xeon).", "HSE06 single point with band energies, 5 runs (16 atoms, 48 k-points, spin-polarised): from 11 min (bands at 7 k-points) to 16 min (bands at 17 k-points) on 32 vCPUs (Intel Xeon), summing to 66 min.", "PBEsol+U single point, 2 runs (16 atoms, 8 k-points, spin-polarised): 39 to 47 s each on 4 vCPUs (Intel Xeon).", "PBEsol+U search for the lowest filling of the orbitals (16 atoms, 8 k-points, spin-polarised, light settings): 3.4 min on 4 vCPUs (Intel Xeon).", "Together these used 40 vCPU-hours."]}}